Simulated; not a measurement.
{"formula": "Li2PtTeO6", "space_group": "Pnn2", "property": "electric field gradients and quadrupole couplings", "method": {"name": "r²SCAN", "program": "dft", "known_error": "In our tests on 74 crystals, 83 quadrupole couplings of various elements lay typically 10% from the measured ones, and within 25% four times in five, though small ones can be far off."}, "notes": ["The gradients are for atoms at rest. Vzz is the tensor's principal value of largest size. A coupling is the size of eQVzz/h, for the isotope's tabulated quadrupole moment Q (Stone, IAEA, INDC(NDS)-0833, 2021). A site's number counts its element's sites in the structure's order.", "Spin–orbit coupling is left out, which can move the gradients at and beside Pt and Te. In our tests it moved some heavy elements' by next to nothing, and Bi's in Bi₂Se₃ by over half.", "The remaining notes are on the crystal's structure and ground state.", "In our tests on compounds of Rh, Ir, Pd, Pt or Au with oxygen or a halogen, the gap in r²SCAN was typically 30 to 50% narrower than HSE06's, which may itself be too wide."], "caution": "Some of these results are doubtful; see the notes after them.", "values": {"sites": {"Li1": {"Vzz_1e21_V_per_m2": -0.09, "asymmetry": 0.41, "Vzz_axis": "at 33° to its shortest bond (to O)", "isotope": "7Li", "quadrupole_coupling_size_MHz": 0.087, "highest_NQR_line_MHz": 0.045}, "Li2": {"Vzz_1e21_V_per_m2": -0.071, "asymmetry": 0.11, "Vzz_axis": "at 37° to its shortest bond (to O)", "isotope": "7Li", "quadrupole_coupling_size_MHz": 0.069, "highest_NQR_line_MHz": 0.035}, "Pt": {"Vzz_1e21_V_per_m2": null}, "Te": {"Vzz_1e21_V_per_m2": 4.42, "asymmetry": 0.4}, "O1": {"Vzz_1e21_V_per_m2": -13.9, "asymmetry": 0.62, "isotope": "17O", "quadrupole_coupling_size_MHz": 8.6, "highest_NQR_line_MHz": 2.42}, "O2": {"Vzz_1e21_V_per_m2": -13.3, "asymmetry": 0.75, "isotope": "17O", "quadrupole_coupling_size_MHz": 8.21, "highest_NQR_line_MHz": 2.26}, "O3": {"Vzz_1e21_V_per_m2": 13.8, "asymmetry": 0.91, "isotope": "17O", "quadrupole_coupling_size_MHz": 8.53, "highest_NQR_line_MHz": 2.29}}}, "structure": {"cell": {"a": 4.81, "b": 5.182, "c": 8.374}, "sites": [["Li", "2a", 0, 0, 0], ["Li", "2b", 0, 0.5, 0.3953], ["Pt", "2a", 0, 0, 0.6024], ["Te", "2b", 0, 0.5, 0.7885], ["O", "4c", 0.2052, 0.3348, 0.6136], ["O", "4c", 0.2116, 0.8199, 0.7758], ["O", "4c", 0.2456, 0.3311, 0.9392]], "relaxed_in": "r²SCAN", "starting_structure": "a calculated one from the Open Quantum Materials Database"}, "ground_state": {"method": "r²SCAN", "program": "dft", "energy_above_hull_meV_per_atom": 0, "magnetic_order": "none"}, "notes_on_the_results": {"notes": ["In 10²¹ V/m², Vzz comes out as −4.55 (asymmetry 0.33) at Pt. That isn't given as a value, since it's what is left of large parts that cancel, on which our codes have disagreed.", "Where the asymmetry is near 1, Vzz's sign and axis say little."]}, "run_times": {"this_property": ["r²SCAN single point with electric field gradients (20 atoms, 180 k-points): 16 s on 4 vCPUs (AMD EPYC)."]}}